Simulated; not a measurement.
{"formula": "Ag2CdSnSeS3", "space_group": "Cm", "property": "point defect", "of": {"defect": "N on S's site", "site": ["S", "2a", 0.8603, 0, 0.7182]}, "method": {"name": "HSE06 supercell at one k-point, with the atoms held where r²SCAN+rVV10 left them after a search in PBEsol, and corrected for its size", "program": "VASP 6.6.1, with our DFT code for the band gap and the permittivities, our DFT code for the step to the valence-band top, and pydefect 0.10.1 for the correction", "known_error": "Only two deep acceptors' levels were checked, which were 0.06 and 0.13 eV deeper than measured. Any check of this hybrid's levels against measurement, here or in the notes, used r²SCAN's step from the supercell's highest filled level to the valence-band top. None was repeated with the hybrid's own step, which is used here. That step is calculated in our DFT code, and is taken to be the same in VASP."}, "notes": ["Charges from +1 to −1 were calculated, in a supercell of 48 atoms whose images lie 10.9 Å apart. There, at one mean-value k-point, away from Γ, VASP relaxed eight defect structures with PBEsol, and then, with r²SCAN+rVV10, the best at each charge that the defect held. A relaxation stops, often at its first step in the second functional, once it is predicted to gain under 4 meV more in the first or 8 meV in the second, and that gain is counted. One that runs out of steps may have up to 50 meV left. The size correction (after Kumagai and Oba) uses a static permittivity of 9.0 to 10.1 by axis, from our DFT code's perturbation theory with r²SCAN. That functional gives this crystal a direct gap of only 0.52 eV, so the permittivity is a rough one, from a coarse k-mesh that avoids the points of high symmetry. Of two sites it is on the one that is lowest at a charge of −1, by 0.06 eV in PBEsol. Its other charges were started only there, and on another site its levels may differ.", "Only the nearest neighbours are listed, so longer bonds may be left out.", "The remaining notes are on the crystal's structure and ground state.", "r²SCAN+rVV10 puts Cu's and Ag's filled d levels too high, so such a compound's gap is typically 0.6 to 1.1 eV too narrow, and can close."], "values": {"host_band_gap_eV": 1.13, "stable_charges": [0, -1], "transition_levels": [{"charges": "0/-1", "above_valence_band_eV": 0.6, "below_conduction_band_eV": 0.53}]}, "structure": {"cell": {"a": 8.214, "b": 8.092, "c": 7.252, "beta": 124.16}, "sites": [["Ag", "4b", 0, 0.2295, 0], ["Cd", "2a", 0.4849, 0, 0.481], ["Sn", "2a", 0.9853, 0, 0.4856], ["Se", "2a", 0.3576, 0, 0.7452], ["S", "2a", 0.8603, 0, 0.7182], ["S", "4b", 0.3681, 0.261, 0.2417]], "relaxed_in": "r²SCAN+rVV10", "starting_structure": "a calculated one from the Open Quantum Materials Database"}, "ground_state": {"method": "r²SCAN+rVV10", "program": "our DFT code", "energy_above_hull_meV_per_atom": 23, "magnetic_order": "none"}, "notes_on_the_results": {"notes": ["VASP then ran HSE06 on two of the defect's structures and on the perfect cell, with the atoms held. Those are the states that were stable in r²SCAN or might become so, and the hybrid hasn't tested any other charge. The valence-band top is the perfect cell's highest level, moved by HSE06's own step from its k-point to the true top, and the gap of 1.1 eV is HSE06's by our DFT code. These values leave out spin–orbit coupling, which hardly changes the ground state's gap. The step from the perfect cell's highest filled level to the valence-band top is 0.20 eV, by two HSE06 runs in our DFT code on r²SCAN+rVV10's structures: the perfect supercell at its one k-point, and the crystal's own cell on a k-mesh. Having only one k-point shifts that level, usually downwards through the exact exchange, and counting the step from it cancels that error.", "As the Fermi level rises through the gap, the defect's charge goes from 0 to −1. (0/−1) lies 0.60 eV above the valence-band top and 0.53 eV below the conduction-band bottom. No positive state was found to be stable in the gap.", "Counting from the valence-band top, the study from r²SCAN+rVV10's energies, in the same gap, has (0/−1) at 0.75 eV.", "At a charge of −1, it has 1 Sn at 1.99 Å, 1 Cd at 2.18 Å and 2 Ag at 2.20 Å, where S had 1 Sn at 2.42 Å, 2 Ag at 2.51 Å and 1 Cd at 2.55 Å. At a charge of 0, with one unpaired electron and 43% of the atoms' spin on one N, it has 1 Sn at 2.04 Å, 2 Ag at 2.15 Å and 1 Cd at 2.23 Å, where S had 1 Sn at 2.42 Å, 2 Ag at 2.51 Å and 1 Cd at 2.55 Å, and lies 0.3 Å off the site, and 2 Ag atoms have moved 0.7 Å towards the defect's site."]}, "run_times": {"this_property": ["Our DFT code, r²SCAN single point, 2 runs (8 atoms): 11 s (60 k-points) and 22 s (180 k-points) on 4 vCPUs (AMD EPYC).", "Our DFT code, r²SCAN single point with band energies (8 atoms, 128 k-points, bands at 172 k-points): 14 s on 16 vCPUs (AMD EPYC).", "Our DFT code, r²SCAN single point with band energies, 2 runs (8 atoms): 13 s (100 k-points, bands at 4 k-points) and 18 s (128 k-points, bands at 5 k-points) on 4 vCPUs (AMD EPYC).", "Our DFT code, HSE06 single point with band energies (8 atoms, 75 k-points, bands at 1 k-point): 82 s on 16 vCPUs (AMD EPYC).", "Our DFT code, r²SCAN DFPT permittivity and Born charges with their ground state (8 atoms, 45 k-points): 95 s on 16 vCPUs (AMD EPYC).", "Our DFT code, r²SCAN DFPT Γ-point phonons with their ground state (8 atoms, 45 k-points): 7.3 min on 16 vCPUs (AMD EPYC).", "pydefect, finite-size charge corrections, 12 runs: 2 to 4 s each on 4 vCPUs, summing to 32 s.", "Our DFT code, HSE06 single point of the perfect supercell for the step to the valence-band top (48 atoms, 1 k-point): 38 s on 16 vCPUs (Intel Xeon).", "Our DFT code, HSE06 single point with band edges for the step to the valence-band top (8 atoms, 125 k-points): 37 s on 16 vCPUs (Intel Xeon).", "Its runs, timed or not, include those on the perfect crystal, and the semilocal search for the defect's structures."]}}